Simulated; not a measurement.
{"formula": "SrGa2O4", "space_group": "Ama2", "property": "surface energy and band edges", "of": {"face": "(1 0 0)", "termination": "half a plane of SrO, with GaO at 1.69 Å beneath it as cut"}, "method": {"name": "r²SCAN on a slab", "program": "dft"}, "notes": ["The cut leaves half of one plane on each side, and a face that ends in a whole plane can have very different values.", "The cut breaks 8.4 Sr–O (2.48 to 2.69 Å) and 4.2 Ga–O (1.85 Å) bonds per nm², besides 4.2 Sr–O (3.23 Å) contacts, for the two new faces together.", "The slab is bare and stoichiometric. A learned potential (PET-OMat) chose its cut and starting positions, from which r²SCAN relaxed it, with its middle held.", "The remaining notes are on the crystal's structure and ground state.", "The gap in r²SCAN is typically 20 to 30% too narrow, by our tests."], "caution": "Some of these results are doubtful; see the notes after them.", "structure": {"cell": {"a": 8.59, "b": 8.982, "c": 5.317}, "sites": [["Sr", "4b", 0.25, 0.0053, 0], ["Ga", "8c", 0.0524, 0.1767, 0.4589], ["O", "4a", 0, 0, 0.3057], ["O", "4b", 0.25, 0.2195, 0.343], ["O", "8c", 0.0544, 0.1711, 0.8029]], "relaxed_in": "r²SCAN", "starting_structure": "a calculated one from the Open Quantum Materials Database", "slab": {"atoms": 84, "thickness_A": 25.8, "surface_cell": {"a": 5.22, "b": 9.15, "gamma": 91.2}}}, "values": {"surface_energy_J_per_m2": null, "ionisation_energy_eV": null, "electron_affinity_eV": null}, "ground_state": {"method": "r²SCAN", "program": "dft", "energy_above_hull_meV_per_atom": 28, "magnetic_order": "none"}, "notes_on_the_results": {"notes": ["More than 3.5 Å below the face, neighbouring atoms move 0.5 Å against each other as the slab relaxes, so it may no longer be a piece of this crystal. So its figures are unreliable, and none is given as a value.", "The remaining notes are on the crystal's structure and ground state.", "The crystal lies 28 meV per atom above another structure of this formula, one from the Materials Project in space group P2_1/c."], "on_the_method": {"known_error": "None applies, since it gives no value."}}, "run_times": {"this_property": ["The learned potential PET-OMat, first guess at the structure, which DFT may not use (14 atoms): 7 s on 4 vCPUs (AMD EPYC).", "The learned potential PET-OMat, screening and relaxations of candidate slabs, 4 runs (at most 128 atoms): from 3.3 min (1 face) to 13 min (12 faces) on 16 vCPUs (AMD EPYC), summing to 24 min.", "r²SCAN single point, 17 runs: from 15 s (28 atoms, 16 k-points, cell with vacuum) to 10 min (140 atoms, 36 k-points, cell with vacuum) on 16 vCPUs, summing to 28 min.", "r²SCAN single point, 8 runs: from 11 s (14 atoms, 48 k-points) to 27 s (28 atoms, 36 k-points) on 4 vCPUs, summing to 2.7 min.", "r²SCAN relaxation in a fixed cell, 6 runs (cell with vacuum): from 22 s (28 atoms, 16 k-points, 6 steps) to 86 s (84 atoms, 8 k-points, 10 steps) on 16 vCPUs, summing to 4.4 min.", "r²SCAN single point with band energies, 3 runs (cell with vacuum): from 55 s (42 atoms, 16 k-points, bands at 38 k-points) to 2.0 min (84 atoms, 12 k-points, bands at 22 k-points) on 16 vCPUs (AMD EPYC), summing to 4.3 min.", "r²SCAN single point with band energies (14 atoms, 32 k-points, bands at 1 k-point): 10 s on 4 vCPUs (Intel Xeon).", "HSE06 single point with band energies (14 atoms, 32 k-points, bands at 2 k-points): 25 s on 16 vCPUs (AMD EPYC).", "HSE06 single point, 2 runs (cell with vacuum): 30 s (28 atoms, 9 k-points) and 63 s (42 atoms, 6 k-points) on 16 vCPUs (AMD EPYC).", "Together these used 17 vCPU-hours.", "These runs were for 6 cuts of its faces together."]}}